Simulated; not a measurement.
{"formula": "AlP", "space_group": "F-43m", "property": "the elastic constants, and the bulk, shear and Young's moduli", "method": {"name": "small strains, starting from the crystal as relaxed in AM05", "program": "VASP 6.6.1", "run_in": "AM05", "as_run": ["VASP strained the relaxed crystal, in AM05."], "in_general": "The cell is strained slightly along each independent direction, its atoms are relaxed, and the elastic constants are read from the stresses, in the ground state's own method and magnetic order. The moduli are Hill's means for a dense polycrystal at 0 K. They say how a perfect crystal gives at first, and nothing of when it yields or breaks. Our DFT code, VASP or ABINIT gives the forces and stresses, and our own scripts fit the constants to them. Outside our DFT code they also relax the atoms, and they correct VASP's stress for its cutoff."}, "notes": ["VASP strained the relaxed crystal, in AM05."], "structure": {"cell": {"a": 5.479}, "sites": [["Al", "4a", 0, 0, 0], ["P", "4c", 0.25, 0.25, 0.25]], "relaxed_in": "AM05", "starting_structure": "a measured one from the Crystallography Open Database"}, "values": {"bulk_modulus_in_GPa": 85, "shear_modulus_in_GPa": 46, "Young's_modulus_in_GPa": 118}, "notes_on_the_results": {"notes": ["Elastic constants in GPa (atoms relaxed under strains of about 1%): C₁₁ = 127, C₁₂ = 64.1, C₄₄ = 60.3.", "A polycrystal, by Hill's mean: bulk modulus 85.0 GPa, shear modulus 46.4 GPa, Young's modulus 118 GPa, Poisson's ratio 0.27."]}, "run_times": {"this_calculation": ["The learned potential PET-OMat, finite-difference Hessian to precondition DFT's relaxation, 2 runs (2 atoms): 8 to 9 s each on 4 vCPUs (AMD EPYC).", "VASP, AM05 relaxation in a fixed cell for the elastic constants, 2 runs (2 atoms, 432 k-points, 2 steps): 13 to 20 s each on 16 vCPUs (AMD EPYC).", "Together these used 9.9 vCPU-minutes."]}}